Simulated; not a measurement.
{"material": "amorphous Al₀.₅Mg₀.₅O₀.₉₁N₀.₂₃ on 4H-SiC", "family": "amorphous insulators on GaN and silicon carbide", "design": {"channel": "4H-SiC", "host": "Al", "guest": "Mg", "share": 0.5, "nitrogen": 0.2}, "what": "one periodic stack of amorphous Al₀.₅Mg₀.₅O₀.₉₁N₀.₂₃ and 4H-SiC(0001), with two interfaces", "formula": "Al29Mg29C120H24N15O62Si120", "method": "Quenched from the melt with the learned potential PET-MAD, and partly relaxed in r²SCAN with the channel's inner planes held. The barriers use this stack's line-up, HSE06 edges for the channel, and dielectric-dependent PBE0 edges for the vibrating glass. The channel is two mirrored halves, whose backs are capped with hydrogen and face each other across a gap.", "check_against_measurements": {"summary": "Barriers for holes were compared with 18 photoemission values from three groups, mostly of simple oxides on GaN. A change of insulator within one group's values was 0.63 eV off, against 1.03 eV for predicting no change, but among the metal oxides alone it was hardly better than predicting no change. Barriers for electrons failed the same check (1.6 eV off, no better than no change), and oxynitrides, the interface's own dipole and the other properties are unchecked.", "properties": {"barrier for holes": {"bar": "missed, with an error in a change of 0.63 eV, where 0.5 was allowed and predicting no change gives 1.03", "least_change_taken_as_resolved": "0.65 eV"}}, "failed": {"barrier for electrons": "an error in a change of 1.63 eV, against a bar of 0.50 and 1.60 for predicting no change"}}, "known_limit": "Against 12 measured cases on GaN and SiC, ten of this method's conduction edges were within about 0.8 eV, as often high as low. MgO's was about 3 eV too low, and that of an oxide of Al and Ti 1.5 eV too high. So a change in the barrier for electrons between insulators was no better than predicting none.", "caveats": ["By our own rule, a cell is partly crystallised if its cations' strongest Bragg peak is over half a perfect crystal's. Glassy ones have 0.15 to 0.4 of it, and some lie between.", "The hybrid's gaps of these glasses can miss those of real films by about 2 eV either way. Silica's is 9.9 eV against a measured 8.9 (Afanas'ev and Stesmans, 2000), and MgO's barriers on GaN are 2.3 eV for holes and 0.1 for electrons, against a measured 1.2 and 2.8 (Supardan and colleagues, 2019)."], "why_null": "On GaN, this method put the conduction edge about 3 eV too low for MgO, and 1.5 eV too high for an oxide of Al and Ti, so it gives no barrier for electrons for insulators like those.", "against_photoemission": "This very pair wasn't compared. In the check's Al₂O₃ on 4H-SiC, the insulator's conduction edge over the channel's valence edge is 0.82 eV below one group's measured value, and the barrier for holes is 0.71 eV above one group's measured value. In the check's Al₂Hf₂O₇ on 4H-SiC, the insulator's conduction edge over the channel's valence edge is 0.24 eV below one group's measured value, and the barrier for holes is 1.01 eV above one group's measured value. Nitrogen moves the valence edge, and this design may miss by another amount.", "quench_ps": 13.8, "partly_crystallised": false, "strongest_bragg_peak_of_the_cations": 0.357, "barriers_ev": {"electrons": null, "holes": 1.382}, "r2scan_gap_at_one_k_point_ev": 2.323, "largest_force_left_ev_angstrom": 0.105, "structure_from_learned_potential": {"lattice_angstrom": [[9.228, 5.328, 0.0], [-9.228, 5.328, 0.0], [0.0, 0.0, 44.917]], "sites_fractional": [["Si", 0.0046, 0.5029, 0.611], ["Si", 0.1676, 0.8303, 0.6101], ["Si", 0.0026, 0.0012, 0.6094], ["Si", 0.1667, 0.33, 0.6093], ["Si", 0.333, 0.6677, 0.6093], ["Si", 0.3314, 0.1657, 0.6101], ["Si", 0.5004, 0.4997, 0.6107], ["Si", 0.6681, 0.8327, 0.6098], ["Si", 0.5024, 0.0014, 0.6096], ["Si", 0.6661, 0.3305, 0.6105], ["Si", 0.8322, 0.6634, 0.6107], ["Si", 0.8302, 0.1667, 0.6104], ["C", 0.1677, 0.6668, 0.5955], ["C", 0.3332, 0.9996, 0.5968], ["C", 0.1674, 0.1652, 0.5952], ["C", 0.3338, 0.5001, 0.5965], ["C", 0.5012, 0.8337, 0.5961], ["C", 0.4995, 0.3323, 0.597], ["C", 0.6671, 0.6652, 0.5964], ["C", 0.8349, 0.0008, 0.5965], ["C", 0.6662, 0.1669, 0.5955], ["C", 0.8339, 0.4981, 0.5971], ["C", 0.9999, 0.8315, 0.597], ["C", 0.0, 0.3333, 0.5972], ["Si", 0.1666, 0.6666, 0.5537], ["Si", 0.3332, 1.0, 0.5541], ["Si", 0.1668, 0.1663, 0.5535], ["Si", 0.3335, 0.5002, 0.5541], ["Si", 0.5002, 0.8334, 0.5539], ["Si", 0.4999, 0.3331, 0.5543], ["Si", 0.6667, 0.6663, 0.5541], ["Si", 0.8336, 0.0003, 0.5541], ["Si", 0.6666, 0.1669, 0.5537], ["Si", 0.8334, 0.4995, 0.5544], ["Si", 0.9998, 0.8328, 0.5542], ["Si", 0.9998, 0.3335, 0.5544], ["C", 0.1667, 0.5, 0.5402], ["C", 0.3333, 0.8333, 0.5402], ["C", 0.1667, 1.0, 0.5402], ["C", 0.3333, 0.3333, 0.5402], ["C", 0.5, 0.6667, 0.5402], ["C", 0.5, 0.1667, 0.5402], ["C", 0.6667, 0.5, 0.5402], ["C", 0.8333, 0.8333, 0.5402], ["C", 0.6667, 1.0, 0.5402], ["C", 0.8333, 0.3333, 0.5402], ["C", 0.0, 0.6667, 0.5402], ["C", 0.0, 0.1667, 0.5402], ["Si", 0.1667, 0.5, 0.498], ["Si", 0.3333, 0.8333, 0.498], ["Si", 0.1667, 1.0, 0.498], ["Si", 0.3333, 0.3333, 0.498], ["Si", 0.5, 0.6667, 0.498], ["Si", 0.5, 0.1667, 0.498], ["Si", 0.6667, 0.5, 0.498], ["Si", 0.8333, 0.8333, 0.498], ["Si", 0.6667, 1.0, 0.498], ["Si", 0.8333, 0.3333, 0.498], ["Si", 0.0, 0.6667, 0.498], ["Si", 0.0, 0.1667, 0.498], ["C", 0.1667, 0.6667, 0.484], ["C", 0.3333, 0.0, 0.484], ["C", 0.1667, 0.1667, 0.484], ["C", 0.3333, 0.5, 0.484], ["C", 0.5, 0.8333, 0.484], ["C", 0.5, 0.3333, 0.484], ["C", 0.6667, 0.6667, 0.484], ["C", 0.8333, 0.0, 0.484], ["C", 0.6667, 0.1667, 0.484], ["C", 0.8333, 0.5, 0.484], ["C", 0.0, 0.8333, 0.484], ["C", 0.0, 0.3333, 0.484], ["Si", 0.1667, 0.6667, 0.4419], ["Si", 0.3333, 0.0, 0.4419], ["Si", 0.1667, 0.1667, 0.4419], ["Si", 0.3333, 0.5, 0.4419], ["Si", 0.5, 0.8333, 0.4419], ["Si", 0.5, 0.3333, 0.4419], ["Si", 0.6667, 0.6667, 0.4419], ["Si", 0.8333, 0.0, 0.4419], ["Si", 0.6667, 0.1667, 0.4419], ["Si", 0.8333, 0.5, 0.4419], ["Si", 0.0, 0.8333, 0.4419], ["Si", 0.0, 0.3333, 0.4419], ["C", 1.0, 0.5, 0.428], ["C", 0.1667, 0.8333, 0.428], ["C", 0.0, 0.0, 0.428], ["C", 0.1667, 0.3333, 0.428], ["C", 0.3333, 0.6667, 0.428], ["C", 0.3333, 0.1667, 0.428], ["C", 0.5, 0.5, 0.428], ["C", 0.6667, 0.8333, 0.428], ["C", 0.5, 1.0, 0.428], ["C", 0.6667, 0.3333, 0.428], ["C", 0.8333, 0.6667, 0.428], ["C", 0.8333, 0.1667, 0.428], ["Si", 1.0, 0.5, 0.3859], ["Si", 0.1667, 0.8333, 0.3859], ["Si", 0.0, 0.0, 0.3859], ["Si", 0.1667, 0.3333, 0.3859], ["Si", 0.3333, 0.6667, 0.3859], ["Si", 0.3333, 0.1667, 0.3859], ["Si", 0.5, 0.5, 0.3859], ["Si", 0.6667, 0.8333, 0.3859], ["Si", 0.5, 1.0, 0.3859], ["Si", 0.6667, 0.3333, 0.3859], ["Si", 0.8333, 0.6667, 0.3859], ["Si", 0.8333, 0.1667, 0.3859], ["C", 0.1667, 0.6667, 0.3718], ["C", 0.3333, 0.0, 0.3718], ["C", 0.1667, 0.1667, 0.3718], ["C", 0.3333, 0.5, 0.3718], ["C", 0.5, 0.8333, 0.3718], ["C", 0.5, 0.3333, 0.3718], ["C", 0.6667, 0.6667, 0.3718], ["C", 0.8333, 0.0, 0.3718], ["C", 0.6667, 0.1667, 0.3718], ["C", 0.8333, 0.5, 0.3718], ["C", 0.0, 0.8333, 0.3718], ["C", 0.0, 0.3333, 0.3718], ["H", 0.1667, 0.6667, 0.348], ["H", 0.3333, 0.0, 0.348], ["H", 0.1667, 0.1667, 0.348], ["H", 0.3333, 0.5, 0.348], ["H", 0.5, 0.8333, 0.348], ["H", 0.5, 0.3333, 0.348], ["H", 0.6667, 0.6667, 0.348], ["H", 0.8333, 0.0, 0.348], ["H", 0.6667, 0.1667, 0.348], ["H", 0.8333, 0.5, 0.348], ["H", 0.0, 0.8333, 0.348], ["H", 0.0, 0.3333, 0.348], ["Si", 0.0061, 0.5115, 0.9976], ["Si", 0.1695, 0.8432, 0.0022], ["Si", 0.9978, 0.0026, 0.9997], ["Si", 0.1651, 0.3351, 0.9993], ["Si", 0.3326, 0.6733, 0.9992], ["Si", 0.3379, 0.1718, 0.999], ["Si", 0.5009, 0.5007, 0.9984], ["Si", 0.6597, 0.8327, 0.9996], ["Si", 0.5041, 0.006, 0.0002], ["Si", 0.6694, 0.3394, 0.9991], ["Si", 0.8344, 0.6772, 0.0001], ["Si", 0.8361, 0.1694, 0.0006], ["C", 0.1676, 0.6729, 0.0144], ["C", 0.3387, 0.0079, 0.0142], ["C", 0.1668, 0.1685, 0.0128], ["C", 0.3327, 0.503, 0.0128], ["C", 0.4986, 0.8372, 0.0144], ["C", 0.5028, 0.3361, 0.014], ["C", 0.6656, 0.6695, 0.0136], ["C", 0.831, 0.9998, 0.0137], ["C", 0.6704, 0.1732, 0.0135], ["C", 0.8362, 0.5077, 0.0121], ["C", 0.9996, 0.8394, 0.0145], ["C", 0.0013, 0.3397, 0.0131], ["Si", 0.1668, 0.667, 0.056], ["Si", 0.3348, 0.0018, 0.0562], ["Si", 0.1668, 0.1671, 0.0556], ["Si", 0.3331, 0.5005, 0.0553], ["Si", 0.4994, 0.8335, 0.0561], ["Si", 0.5005, 0.3337, 0.0558], ["Si", 0.6661, 0.6668, 0.0558], ["Si", 0.8328, 0.9995, 0.056], ["Si", 0.6672, 0.1679, 0.0559], ["Si", 0.834, 0.5013, 0.0553], ["Si", 0.9994, 0.8343, 0.0564], ["Si", 0.0007, 0.3352, 0.0556], ["C", 0.1667, 0.5, 0.0699], ["C", 0.3333, 0.8333, 0.0699], ["C", 0.1667, 1.0, 0.0699], ["C", 0.3333, 0.3333, 0.0699], ["C", 0.5, 0.6667, 0.0699], ["C", 0.5, 0.1667, 0.0699], ["C", 0.6667, 0.5, 0.0699], ["C", 0.8333, 0.8333, 0.0699], ["C", 0.6667, 1.0, 0.0699], ["C", 0.8333, 0.3333, 0.0699], ["C", 0.0, 0.6667, 0.0699], ["C", 0.0, 0.1667, 0.0699], ["Si", 0.1667, 0.5, 0.1121], ["Si", 0.3333, 0.8333, 0.1121], ["Si", 0.1667, 1.0, 0.1121], ["Si", 0.3333, 0.3333, 0.1121], ["Si", 0.5, 0.6667, 0.1121], ["Si", 0.5, 0.1667, 0.1121], ["Si", 0.6667, 0.5, 0.1121], ["Si", 0.8333, 0.8333, 0.1121], ["Si", 0.6667, 1.0, 0.1121], ["Si", 0.8333, 0.3333, 0.1121], ["Si", 0.0, 0.6667, 0.1121], ["Si", 0.0, 0.1667, 0.1121], ["C", 0.1667, 0.6667, 0.1262], ["C", 0.3333, 0.0, 0.1262], ["C", 0.1667, 0.1667, 0.1262], ["C", 0.3333, 0.5, 0.1262], ["C", 0.5, 0.8333, 0.1262], ["C", 0.5, 0.3333, 0.1262], ["C", 0.6667, 0.6667, 0.1262], ["C", 0.8333, 0.0, 0.1262], ["C", 0.6667, 0.1667, 0.1262], ["C", 0.8333, 0.5, 0.1262], ["C", 0.0, 0.8333, 0.1262], ["C", 0.0, 0.3333, 0.1262], ["Si", 0.1667, 0.6667, 0.1682], ["Si", 0.3333, 0.0, 0.1682], ["Si", 0.1667, 0.1667, 0.1682], ["Si", 0.3333, 0.5, 0.1682], ["Si", 0.5, 0.8333, 0.1682], ["Si", 0.5, 0.3333, 0.1682], ["Si", 0.6667, 0.6667, 0.1682], ["Si", 0.8333, 0.0, 0.1682], ["Si", 0.6667, 0.1667, 0.1682], ["Si", 0.8333, 0.5, 0.1682], ["Si", 0.0, 0.8333, 0.1682], ["Si", 0.0, 0.3333, 0.1682], ["C", 1.0, 0.5, 0.1821], ["C", 0.1667, 0.8333, 0.1821], ["C", 0.0, 0.0, 0.1821], ["C", 0.1667, 0.3333, 0.1821], ["C", 0.3333, 0.6667, 0.1821], ["C", 0.3333, 0.1667, 0.1821], ["C", 0.5, 0.5, 0.1821], ["C", 0.6667, 0.8333, 0.1821], ["C", 0.5, 1.0, 0.1821], ["C", 0.6667, 0.3333, 0.1821], ["C", 0.8333, 0.6667, 0.1821], ["C", 0.8333, 0.1667, 0.1821], ["Si", 1.0, 0.5, 0.2242], ["Si", 0.1667, 0.8333, 0.2242], ["Si", 0.0, 0.0, 0.2242], ["Si", 0.1667, 0.3333, 0.2242], ["Si", 0.3333, 0.6667, 0.2242], ["Si", 0.3333, 0.1667, 0.2242], ["Si", 0.5, 0.5, 0.2242], ["Si", 0.6667, 0.8333, 0.2242], ["Si", 0.5, 1.0, 0.2242], ["Si", 0.6667, 0.3333, 0.2242], ["Si", 0.8333, 0.6667, 0.2242], ["Si", 0.8333, 0.1667, 0.2242], ["C", 0.1667, 0.6667, 0.2383], ["C", 0.3333, 0.0, 0.2383], ["C", 0.1667, 0.1667, 0.2383], ["C", 0.3333, 0.5, 0.2383], ["C", 0.5, 0.8333, 0.2383], ["C", 0.5, 0.3333, 0.2383], ["C", 0.6667, 0.6667, 0.2383], ["C", 0.8333, 0.0, 0.2383], ["C", 0.6667, 0.1667, 0.2383], ["C", 0.8333, 0.5, 0.2383], ["C", 0.0, 0.8333, 0.2383], ["C", 0.0, 0.3333, 0.2383], ["H", 0.1667, 0.6667, 0.2621], ["H", 0.3333, 0.0, 0.2621], ["H", 0.1667, 0.1667, 0.2621], ["H", 0.3333, 0.5, 0.2621], ["H", 0.5, 0.8333, 0.2621], ["H", 0.5, 0.3333, 0.2621], ["H", 0.6667, 0.6667, 0.2621], ["H", 0.8333, 0.0, 0.2621], ["H", 0.6667, 0.1667, 0.2621], ["H", 0.8333, 0.5, 0.2621], ["H", 0.0, 0.8333, 0.2621], ["H", 0.0, 0.3333, 0.2621], ["O", 0.0529, 0.0957, 0.9072], ["O", 0.3209, 0.1627, 0.6478], ["O", 0.4496, 0.6849, 0.8063], ["O", 0.304, 0.937, 0.7449], ["Al", 0.0329, 0.353, 0.8224], ["O", 0.1543, 0.9801, 0.6961], ["Mg", 0.6298, 0.8647, 0.7798], ["N", 0.0262, 0.5342, 0.9587], ["O", 0.5267, 0.6513, 0.8934], ["Mg", 0.0309, 0.5002, 0.73], ["Al", 0.3311, 0.3397, 0.9464], ["Mg", 0.7016, 0.1471, 0.935], ["N", 0.5921, 0.9832, 0.8074], ["O", 0.6633, 0.3215, 0.6476], ["Al", 0.5198, 0.4804, 0.8871], ["Mg", 0.8463, 0.6252, 0.7293], ["Al", 0.3113, 0.8084, 0.7688], ["Mg", 0.5427, 0.1219, 0.7889], ["Al", 0.4905, 0.8478, 0.9447], ["O", 0.3275, 0.6696, 0.6463], ["O", 0.2003, 0.54, 0.697], ["O", 0.155, 0.3311, 0.7997], ["Al", 0.4422, 0.8305, 0.8248], ["O", 0.4748, 0.8333, 0.748], ["N", 0.0349, 0.7631, 0.9152], ["Al", 0.165, 0.6643, 0.6737], ["O", 0.9907, 0.8218, 0.7482], ["Al", 0.99, 0.1635, 0.9409], ["O", 0.6324, 0.8178, 0.9632], ["O", 0.5015, 0.1413, 0.6946], ["Mg", 0.2448, 0.1372, 0.894], ["N", 0.815, 0.9537, 0.7522], ["Al", 0.6673, 0.16, 0.6727], ["Mg", 0.6871, 0.3405, 0.8723], ["O", 0.0391, 0.1632, 0.6953], ["O", 0.838, 0.6974, 0.9625], ["O", 0.337, 0.8267, 0.6955], ["Mg", 0.3335, 0.6751, 0.8863], ["O", 0.8301, 0.6589, 0.6477], ["O", 0.7979, 0.8105, 0.9102], ["O", 0.015, 0.0114, 0.6465], ["Al", 0.1679, 0.7382, 0.9425], ["Mg", 0.8506, 0.6635, 0.8877], ["O", 0.261, 0.997, 0.8692], ["O", 0.3205, 0.3363, 0.6949], ["Mg", 0.9991, 0.4024, 0.8894], ["O", 0.1763, 0.3184, 0.6453], ["O", 0.8974, 0.2095, 0.911], ["O", 0.6631, 0.3274, 0.8018], ["O", 0.4526, 0.4282, 0.7933], ["Al", 0.5487, 0.3267, 0.9322], ["Mg", 0.2653, 0.2315, 0.7864], ["Al", 0.1423, 0.8452, 0.7227], ["O", 0.8464, 0.1613, 0.9644], ["O", 0.9458, 0.751, 0.8482], ["Mg", 0.0027, 0.0013, 0.7229], ["O", 0.6803, 0.3445, 0.9616], ["Al", 0.6628, 0.8449, 0.8875], ["Mg", 0.8069, 0.1725, 0.7263], ["O", 0.0191, 0.5242, 0.6473], ["O", 0.167, 0.8634, 0.9667], ["O", 0.6693, 0.832, 0.6462], ["O", 0.6868, 0.1664, 0.8593], ["Mg", 0.9861, 0.1812, 0.7738], ["Al", 0.1854, 0.8298, 0.8881], ["Al", 0.4925, 0.9973, 0.7229], ["Al", 0.5168, 0.3381, 0.8172], ["Al", 0.8434, 0.4039, 0.7911], ["O", 0.3191, 0.8305, 0.9139], ["O", 0.0075, 0.3097, 0.7401], ["Al", 0.1766, 0.5024, 0.946], ["O", 0.5209, 0.0078, 0.9636], ["N", 0.4995, 0.4863, 0.961], ["N", 0.8125, 0.9685, 0.8567], ["O", 0.6155, 0.1426, 0.7477], ["O", 0.8674, 0.2186, 0.8041], ["Al", 0.0038, 0.6118, 0.8457], ["O", 0.1696, 0.8236, 0.6471], ["O", 0.2948, 0.8419, 0.8063], ["N", 0.6395, 0.4868, 0.7077], ["O", 0.6124, 0.9416, 0.9136], ["N", 0.9988, 0.5029, 0.815], ["Al", 0.7387, 0.0867, 0.8319], ["Al", 0.3463, 0.6618, 0.7232], ["Al", 0.1627, 0.3026, 0.7241], ["N", 0.3231, 0.6848, 0.9603], ["O", 0.5002, 0.4992, 0.6474], ["O", 0.7952, 0.3107, 0.6969], ["Al", 0.9059, 0.8749, 0.7759], ["O", 0.8095, 0.1581, 0.6465], ["Mg", 0.5741, 0.6029, 0.8183], ["N", 0.6617, 0.0025, 0.6984], ["Mg", 0.8485, 0.5328, 0.9422], ["N", 0.0237, 0.6706, 0.7008], ["O", 0.5868, 0.2102, 0.9097], ["Mg", 0.2251, 0.9687, 0.8248], ["O", 0.9872, 0.0029, 0.9615], ["O", 0.2133, 0.6358, 0.7534], ["O", 0.4849, 0.8385, 0.8629], ["O", 0.1769, 0.7005, 0.8625], ["O", 0.7621, 0.7713, 0.8031], ["O", 0.8911, 0.4974, 0.8759], ["N", 0.5785, 0.4539, 0.8506], ["Mg", 0.5007, 0.323, 0.6742], ["Mg", 0.6687, 0.665, 0.6726], ["Mg", 0.3298, 0.9951, 0.6711], ["N", 0.1584, 0.3271, 0.9592], ["Mg", 0.52, 0.0254, 0.8848], ["O", 0.0317, 0.974, 0.8064], ["Al", 0.9516, 0.8556, 0.9355], ["O", 0.3465, 0.1891, 0.9623], ["O", 0.185, 0.5108, 0.9077], ["O", 0.3297, 0.4747, 0.7408], ["Al", 0.8892, 0.8711, 0.8336], ["Mg", 0.3136, 0.5124, 0.7835], ["O", 0.6825, 0.5066, 0.9124], ["N", 0.5171, 0.6813, 0.7032], ["Mg", 0.993, 0.824, 0.6707], ["O", 0.3771, 0.1554, 0.8082], ["Al", 0.6893, 0.8606, 0.7175], ["Al", 0.9431, 0.1267, 0.8808], ["Mg", 0.6641, 0.325, 0.7276], ["Mg", 0.8462, 0.4862, 0.6725], ["N", 0.3916, 0.3251, 0.9092], ["Al", 0.4767, 0.4969, 0.7173], ["O", 0.8483, 0.4642, 0.7538], ["O", 0.0275, 0.285, 0.8583], ["Mg", 0.6437, 0.6625, 0.939], ["O", 0.5072, 0.0071, 0.6463], ["O", 0.8304, 0.8472, 0.6955], ["Al", 0.1705, 0.1729, 0.6692], ["Mg", 0.3166, 0.4949, 0.6674], ["Mg", 0.5053, 0.8346, 0.6701], ["Mg", 0.8465, 0.02, 0.6697], ["O", 0.145, 0.1645, 0.7504]]}, "structure_after_r2scan": {"lattice_angstrom": [[9.228, 5.328, 0.0], [-9.228, 5.328, 0.0], [0.0, 0.0, 44.917]], "sites_fractional": [["Si", 0.0036, 0.5007, 0.6111], ["Si", 0.1663, 0.8278, 0.6103], ["Si", 0.0015, 0.9989, 0.6095], ["Si", 0.1654, 0.3281, 0.6094], ["Si", 0.3316, 0.6652, 0.6094], ["Si", 0.3302, 0.1631, 0.6102], ["Si", 0.4993, 0.4972, 0.6107], ["Si", 0.6667, 0.8301, 0.6099], ["Si", 0.5014, 0.9991, 0.6098], ["Si", 0.6653, 0.3282, 0.6106], ["Si", 0.831, 0.6609, 0.6108], ["Si", 0.829, 0.164, 0.6105], ["C", 0.1667, 0.6648, 0.5955], ["C", 0.3323, 0.9974, 0.5969], ["C", 0.1665, 0.1635, 0.5953], ["C", 0.3327, 0.498, 0.5965], ["C", 0.5, 0.8315, 0.5962], ["C", 0.4986, 0.33, 0.5971], ["C", 0.6662, 0.6631, 0.5964], ["C", 0.8338, 0.9987, 0.5966], ["C", 0.6654, 0.1648, 0.5955], ["C", 0.8331, 0.496, 0.5971], ["C", 0.999, 0.8296, 0.5971], ["C", 0.9988, 0.331, 0.5972], ["Si", 0.1665, 0.6663, 0.5539], ["Si", 0.333, 0.9996, 0.5543], ["Si", 0.1667, 0.166, 0.5537], ["Si", 0.3334, 0.4998, 0.5542], ["Si", 0.5, 0.8331, 0.5541], ["Si", 0.4997, 0.3326, 0.5544], ["Si", 0.6665, 0.6659, 0.5543], ["Si", 0.8335, 0.9999, 0.5543], ["Si", 0.6665, 0.1665, 0.5539], ["Si", 0.8332, 0.4991, 0.5546], ["Si", 0.9996, 0.8324, 0.5544], ["Si", 0.9995, 0.333, 0.5546], ["C", 0.1667, 0.5, 0.5402], ["C", 0.3333, 0.8333, 0.5402], ["C", 0.1667, 1.0, 0.5402], ["C", 0.3333, 0.3333, 0.5402], ["C", 0.5, 0.6667, 0.5402], ["C", 0.5, 0.1667, 0.5402], ["C", 0.6667, 0.5, 0.5402], ["C", 0.8333, 0.8333, 0.5402], ["C", 0.6667, 1.0, 0.5402], ["C", 0.8333, 0.3333, 0.5402], ["C", 0.0, 0.6667, 0.5402], ["C", 0.0, 0.1667, 0.5402], ["Si", 0.1667, 0.5, 0.498], ["Si", 0.3333, 0.8333, 0.498], ["Si", 0.1667, 1.0, 0.498], ["Si", 0.3333, 0.3333, 0.498], ["Si", 0.5, 0.6667, 0.498], ["Si", 0.5, 0.1667, 0.498], ["Si", 0.6667, 0.5, 0.498], ["Si", 0.8333, 0.8333, 0.498], ["Si", 0.6667, 1.0, 0.498], ["Si", 0.8333, 0.3333, 0.498], ["Si", 0.0, 0.6667, 0.498], ["Si", 0.0, 0.1667, 0.498], ["C", 0.1667, 0.6667, 0.484], ["C", 0.3333, 0.0, 0.484], ["C", 0.1667, 0.1667, 0.484], ["C", 0.3333, 0.5, 0.484], ["C", 0.5, 0.8333, 0.484], ["C", 0.5, 0.3333, 0.484], ["C", 0.6667, 0.6667, 0.484], ["C", 0.8333, 0.0, 0.484], ["C", 0.6667, 0.1667, 0.484], ["C", 0.8333, 0.5, 0.484], ["C", 0.0, 0.8333, 0.484], ["C", 0.0, 0.3333, 0.484], ["Si", 0.1667, 0.6667, 0.4419], ["Si", 0.3333, 0.0, 0.4419], ["Si", 0.1667, 0.1667, 0.4419], ["Si", 0.3333, 0.5, 0.4419], ["Si", 0.5, 0.8333, 0.4419], ["Si", 0.5, 0.3333, 0.4419], ["Si", 0.6667, 0.6667, 0.4419], ["Si", 0.8333, 0.0, 0.4419], ["Si", 0.6667, 0.1667, 0.4419], ["Si", 0.8333, 0.5, 0.4419], ["Si", 0.0, 0.8333, 0.4419], ["Si", 0.0, 0.3333, 0.4419], ["C", 1.0, 0.5, 0.428], ["C", 0.1667, 0.8333, 0.428], ["C", 0.0, 0.0, 0.428], ["C", 0.1667, 0.3333, 0.428], ["C", 0.3333, 0.6667, 0.428], ["C", 0.3333, 0.1667, 0.428], ["C", 0.5, 0.5, 0.428], ["C", 0.6667, 0.8333, 0.428], ["C", 0.5, 1.0, 0.428], ["C", 0.6667, 0.3333, 0.428], ["C", 0.8333, 0.6667, 0.428], ["C", 0.8333, 0.1667, 0.428], ["Si", 1.0, 0.5, 0.3859], ["Si", 0.1667, 0.8333, 0.3859], ["Si", 0.0, 0.0, 0.3859], ["Si", 0.1667, 0.3333, 0.3859], ["Si", 0.3333, 0.6667, 0.3859], ["Si", 0.3333, 0.1667, 0.3859], ["Si", 0.5, 0.5, 0.3859], ["Si", 0.6667, 0.8333, 0.3859], ["Si", 0.5, 1.0, 0.3859], ["Si", 0.6667, 0.3333, 0.3859], ["Si", 0.8333, 0.6667, 0.3859], ["Si", 0.8333, 0.1667, 0.3859], ["C", 0.1667, 0.6667, 0.3718], ["C", 0.3333, 0.0, 0.3718], ["C", 0.1667, 0.1667, 0.3718], ["C", 0.3333, 0.5, 0.3718], ["C", 0.5, 0.8333, 0.3718], ["C", 0.5, 0.3333, 0.3718], ["C", 0.6667, 0.6667, 0.3718], ["C", 0.8333, 0.0, 0.3718], ["C", 0.6667, 0.1667, 0.3718], ["C", 0.8333, 0.5, 0.3718], ["C", 0.0, 0.8333, 0.3718], ["C", 0.0, 0.3333, 0.3718], ["H", 0.1667, 0.6667, 0.348], ["H", 0.3333, 0.0, 0.348], ["H", 0.1667, 0.1667, 0.348], ["H", 0.3333, 0.5, 0.348], ["H", 0.5, 0.8333, 0.348], ["H", 0.5, 0.3333, 0.348], ["H", 0.6667, 0.6667, 0.348], ["H", 0.8333, 0.0, 0.348], ["H", 0.6667, 0.1667, 0.348], ["H", 0.8333, 0.5, 0.348], ["H", 0.0, 0.8333, 0.348], ["H", 0.0, 0.3333, 0.348], ["Si", 0.005, 0.5091, 0.9978], ["Si", 0.1688, 0.8411, 0.002], ["Si", 0.9969, 0.9996, 0.9999], ["Si", 0.1639, 0.3322, 0.9995], ["Si", 0.331, 0.671, 0.9993], ["Si", 0.3374, 0.1696, 0.9993], ["Si", 0.4993, 0.4981, 0.9986], ["Si", 0.6599, 0.8304, 0.0002], ["Si", 0.5034, 0.0036, 0.0004], ["Si", 0.6679, 0.3364, 0.9993], ["Si", 0.8334, 0.6745, 0.0002], ["Si", 0.8351, 0.1669, 0.0008], ["C", 0.1668, 0.6712, 0.0145], ["C", 0.3379, 0.0055, 0.0142], ["C", 0.1661, 0.1661, 0.0129], ["C", 0.3317, 0.5012, 0.0129], ["C", 0.498, 0.8349, 0.0144], ["C", 0.502, 0.3341, 0.0142], ["C", 0.665, 0.6671, 0.0138], ["C", 0.8307, 0.998, 0.0139], ["C", 0.6696, 0.1707, 0.0135], ["C", 0.835, 0.5051, 0.0121], ["C", 0.9993, 0.837, 0.0145], ["C", 0.0003, 0.3374, 0.0132], ["Si", 0.1666, 0.6669, 0.056], ["Si", 0.3348, 0.0014, 0.0561], ["Si", 0.1666, 0.1665, 0.0556], ["Si", 0.3329, 0.5002, 0.0553], ["Si", 0.4991, 0.8331, 0.0561], ["Si", 0.5005, 0.3333, 0.0558], ["Si", 0.6661, 0.6664, 0.0558], ["Si", 0.8326, 0.999, 0.056], ["Si", 0.667, 0.1675, 0.0558], ["Si", 0.8338, 0.501, 0.0553], ["Si", 0.9993, 0.8339, 0.0563], ["Si", 0.0005, 0.3348, 0.0556], ["C", 0.1667, 0.5, 0.0699], ["C", 0.3333, 0.8333, 0.0699], ["C", 0.1667, 1.0, 0.0699], ["C", 0.3333, 0.3333, 0.0699], ["C", 0.5, 0.6667, 0.0699], ["C", 0.5, 0.1667, 0.0699], ["C", 0.6667, 0.5, 0.0699], ["C", 0.8333, 0.8333, 0.0699], ["C", 0.6667, 1.0, 0.0699], ["C", 0.8333, 0.3333, 0.0699], ["C", 0.0, 0.6667, 0.0699], ["C", 0.0, 0.1667, 0.0699], ["Si", 0.1667, 0.5, 0.1121], ["Si", 0.3333, 0.8333, 0.1121], ["Si", 0.1667, 1.0, 0.1121], ["Si", 0.3333, 0.3333, 0.1121], ["Si", 0.5, 0.6667, 0.1121], ["Si", 0.5, 0.1667, 0.1121], ["Si", 0.6667, 0.5, 0.1121], ["Si", 0.8333, 0.8333, 0.1121], ["Si", 0.6667, 1.0, 0.1121], ["Si", 0.8333, 0.3333, 0.1121], ["Si", 0.0, 0.6667, 0.1121], ["Si", 0.0, 0.1667, 0.1121], ["C", 0.1667, 0.6667, 0.1262], ["C", 0.3333, 0.0, 0.1262], ["C", 0.1667, 0.1667, 0.1262], ["C", 0.3333, 0.5, 0.1262], ["C", 0.5, 0.8333, 0.1262], ["C", 0.5, 0.3333, 0.1262], ["C", 0.6667, 0.6667, 0.1262], ["C", 0.8333, 0.0, 0.1262], ["C", 0.6667, 0.1667, 0.1262], ["C", 0.8333, 0.5, 0.1262], ["C", 0.0, 0.8333, 0.1262], ["C", 0.0, 0.3333, 0.1262], ["Si", 0.1667, 0.6667, 0.1682], ["Si", 0.3333, 0.0, 0.1682], ["Si", 0.1667, 0.1667, 0.1682], ["Si", 0.3333, 0.5, 0.1682], ["Si", 0.5, 0.8333, 0.1682], ["Si", 0.5, 0.3333, 0.1682], ["Si", 0.6667, 0.6667, 0.1682], ["Si", 0.8333, 0.0, 0.1682], ["Si", 0.6667, 0.1667, 0.1682], ["Si", 0.8333, 0.5, 0.1682], ["Si", 0.0, 0.8333, 0.1682], ["Si", 0.0, 0.3333, 0.1682], ["C", 1.0, 0.5, 0.1821], ["C", 0.1667, 0.8333, 0.1821], ["C", 0.0, 0.0, 0.1821], ["C", 0.1667, 0.3333, 0.1821], ["C", 0.3333, 0.6667, 0.1821], ["C", 0.3333, 0.1667, 0.1821], ["C", 0.5, 0.5, 0.1821], ["C", 0.6667, 0.8333, 0.1821], ["C", 0.5, 1.0, 0.1821], ["C", 0.6667, 0.3333, 0.1821], ["C", 0.8333, 0.6667, 0.1821], ["C", 0.8333, 0.1667, 0.1821], ["Si", 1.0, 0.5, 0.2242], ["Si", 0.1667, 0.8333, 0.2242], ["Si", 0.0, 0.0, 0.2242], ["Si", 0.1667, 0.3333, 0.2242], ["Si", 0.3333, 0.6667, 0.2242], ["Si", 0.3333, 0.1667, 0.2242], ["Si", 0.5, 0.5, 0.2242], ["Si", 0.6667, 0.8333, 0.2242], ["Si", 0.5, 1.0, 0.2242], ["Si", 0.6667, 0.3333, 0.2242], ["Si", 0.8333, 0.6667, 0.2242], ["Si", 0.8333, 0.1667, 0.2242], ["C", 0.1667, 0.6667, 0.2383], ["C", 0.3333, 0.0, 0.2383], ["C", 0.1667, 0.1667, 0.2383], ["C", 0.3333, 0.5, 0.2383], ["C", 0.5, 0.8333, 0.2383], ["C", 0.5, 0.3333, 0.2383], ["C", 0.6667, 0.6667, 0.2383], ["C", 0.8333, 0.0, 0.2383], ["C", 0.6667, 0.1667, 0.2383], ["C", 0.8333, 0.5, 0.2383], ["C", 0.0, 0.8333, 0.2383], ["C", 0.0, 0.3333, 0.2383], ["H", 0.1667, 0.6667, 0.2621], ["H", 0.3333, 0.0, 0.2621], ["H", 0.1667, 0.1667, 0.2621], ["H", 0.3333, 0.5, 0.2621], ["H", 0.5, 0.8333, 0.2621], ["H", 0.5, 0.3333, 0.2621], ["H", 0.6667, 0.6667, 0.2621], ["H", 0.8333, 0.0, 0.2621], ["H", 0.6667, 0.1667, 0.2621], ["H", 0.8333, 0.5, 0.2621], ["H", 0.0, 0.8333, 0.2621], ["H", 0.0, 0.3333, 0.2621], ["O", 0.0457, 0.084, 0.9077], ["O", 0.3183, 0.1579, 0.648], ["O", 0.4392, 0.6704, 0.8068], ["O", 0.2963, 0.922, 0.7451], ["Al", 0.026, 0.3397, 0.8226], ["O", 0.1499, 0.9682, 0.6968], ["Mg", 0.6247, 0.8528, 0.7796], ["N", 0.0254, 0.5311, 0.959], ["O", 0.5223, 0.6402, 0.892], ["Mg", 0.0277, 0.4887, 0.7297], ["Al", 0.3289, 0.3355, 0.9464], ["Mg", 0.6978, 0.1389, 0.9353], ["N", 0.5859, 0.9702, 0.8071], ["O", 0.6621, 0.3176, 0.6477], ["Al", 0.5155, 0.4694, 0.8871], ["Mg", 0.8414, 0.6096, 0.7298], ["Al", 0.306, 0.7952, 0.769], ["Mg", 0.5356, 0.1086, 0.7888], ["Al", 0.4919, 0.8414, 0.9459], ["O", 0.3257, 0.6656, 0.6464], ["O", 0.1997, 0.5351, 0.6969], ["O", 0.1498, 0.3188, 0.8], ["Al", 0.4362, 0.8192, 0.8248], ["O", 0.4685, 0.82, 0.7478], ["N", 0.0278, 0.7546, 0.9154], ["Al", 0.1636, 0.6588, 0.6737], ["O", 0.9822, 0.8073, 0.7484], ["Al", 0.9874, 0.1581, 0.9413], ["O", 0.6322, 0.8124, 0.9638], ["O", 0.4989, 0.135, 0.6946], ["Mg", 0.238, 0.13, 0.8935], ["N", 0.81, 0.9422, 0.752], ["Al", 0.6645, 0.1519, 0.6727], ["Mg", 0.6794, 0.326, 0.8722], ["O", 0.0379, 0.1551, 0.6954], ["O", 0.8354, 0.6925, 0.9627], ["O", 0.3367, 0.8228, 0.6952], ["Mg", 0.3247, 0.6679, 0.8861], ["O", 0.828, 0.6542, 0.6477], ["O", 0.7913, 0.8014, 0.9104], ["O", 0.0143, 0.0085, 0.6465], ["Al", 0.1656, 0.735, 0.9421], ["Mg", 0.8431, 0.6519, 0.8881], ["O", 0.2454, 0.9865, 0.8683], ["O", 0.318, 0.3281, 0.6946], ["Mg", 0.9941, 0.3922, 0.8895], ["O", 0.1753, 0.317, 0.6454], ["O", 0.8921, 0.1997, 0.9111], ["O", 0.6578, 0.3132, 0.8015], ["O", 0.4489, 0.4173, 0.7931], ["Al", 0.5425, 0.3157, 0.9328], ["Mg", 0.2632, 0.2231, 0.7863], ["Al", 0.1348, 0.8328, 0.7232], ["O", 0.8446, 0.1572, 0.9646], ["O", 0.9317, 0.7347, 0.8482], ["Mg", 0.9998, 0.9911, 0.7227], ["O", 0.6773, 0.3396, 0.9619], ["Al", 0.6557, 0.8333, 0.8871], ["Mg", 0.8018, 0.1622, 0.7267], ["O", 0.0181, 0.5204, 0.6473], ["O", 0.1681, 0.8598, 0.9666], ["O", 0.6669, 0.8272, 0.6463], ["O", 0.6772, 0.1507, 0.8596], ["Mg", 0.982, 0.1688, 0.774], ["Al", 0.1741, 0.8202, 0.8874], ["Al", 0.4853, 0.9834, 0.7225], ["Al", 0.5132, 0.3266, 0.8167], ["Al", 0.8379, 0.3876, 0.791], ["O", 0.311, 0.8257, 0.9126], ["O", 0.0048, 0.2984, 0.7401], ["Al", 0.1742, 0.4984, 0.9461], ["O", 0.5207, 0.0026, 0.9639], ["N", 0.4958, 0.4821, 0.9612], ["N", 0.805, 0.9566, 0.8569], ["O", 0.6065, 0.1283, 0.7476], ["O", 0.8615, 0.205, 0.8041], ["Al", 0.9925, 0.5974, 0.8456], ["O", 0.1676, 0.8194, 0.6473], ["O", 0.289, 0.8311, 0.8063], ["N", 0.6362, 0.4769, 0.7079], ["O", 0.6061, 0.9291, 0.9139], ["N", 0.9907, 0.4885, 0.8152], ["Al", 0.7302, 0.0727, 0.8321], ["Al", 0.344, 0.6504, 0.7236], ["Al", 0.1597, 0.291, 0.7243], ["N", 0.3214, 0.6819, 0.9602], ["O", 0.4985, 0.495, 0.6475], ["O", 0.7918, 0.3014, 0.697], ["Al", 0.898, 0.8618, 0.7759], ["O", 0.8072, 0.1523, 0.6466], ["Mg", 0.5645, 0.59, 0.819], ["N", 0.6586, 0.9938, 0.6983], ["Mg", 0.8463, 0.5273, 0.9424], ["N", 0.0198, 0.6597, 0.7009], ["O", 0.5811, 0.1994, 0.9103], ["Mg", 0.2179, 0.958, 0.8239], ["O", 0.9843, 0.9975, 0.9618], ["O", 0.2094, 0.6216, 0.7538], ["O", 0.4782, 0.8286, 0.8629], ["O", 0.1657, 0.6894, 0.8624], ["O", 0.7529, 0.7594, 0.8029], ["O", 0.8827, 0.4841, 0.8762], ["N", 0.5706, 0.4373, 0.8508], ["Mg", 0.4985, 0.3164, 0.6738], ["Mg", 0.6667, 0.6592, 0.6722], ["Mg", 0.3261, 0.989, 0.6715], ["N", 0.1561, 0.3229, 0.9594], ["Mg", 0.5115, 0.0114, 0.8859], ["O", 0.0226, 0.9601, 0.8063], ["Al", 0.9469, 0.8511, 0.935], ["O", 0.3477, 0.1872, 0.9626], ["O", 0.1797, 0.5033, 0.9079], ["O", 0.3268, 0.4635, 0.7407], ["Al", 0.8801, 0.8581, 0.8336], ["Mg", 0.3045, 0.5012, 0.7833], ["O", 0.676, 0.4975, 0.913], ["N", 0.5142, 0.6717, 0.7031], ["Mg", 0.991, 0.8178, 0.6706], ["O", 0.3714, 0.144, 0.808], ["Al", 0.6871, 0.8522, 0.7172], ["Al", 0.9352, 0.1143, 0.8811], ["Mg", 0.6556, 0.3102, 0.7272], ["Mg", 0.8449, 0.4785, 0.6725], ["N", 0.3869, 0.3159, 0.9096], ["Al", 0.4746, 0.4878, 0.7172], ["O", 0.8436, 0.4487, 0.7536], ["O", 0.0217, 0.2724, 0.8585], ["Mg", 0.6431, 0.6556, 0.9395], ["O", 0.5057, 0.0032, 0.6465], ["O", 0.828, 0.8404, 0.695], ["Al", 0.1684, 0.1714, 0.6684], ["Mg", 0.3177, 0.4922, 0.6675], ["Mg", 0.5026, 0.8287, 0.6698], ["Mg", 0.8429, 0.0121, 0.6694], ["O", 0.1418, 0.1534, 0.7505]]}, "definitions": "The barrier for holes is the channel's valence edge less the insulator's, and that for electrons is the insulator's conduction edge less the channel's. By our own rule, the glass's valence edge passes over one filled level for every 20 anions, which in oxides usually puts it 0.2 to 0.7 eV under the highest, and with nitrogen can put it further. Its conduction edge passes over up to as many empty levels that are spread over fewer than ten atoms.", "run_times": ["r²SCAN and HSE06 on the channel's crystal (8 atoms): 8 s on 16 vCPUs (Intel Xeon).", "melt, quench and vibrations of the glass with PET-MAD, 6 runs (128 atoms): 2,380 to 2,779 s each on 4 vCPUs (AMD EPYC).", "r²SCAN relaxation of the glass in the DFT code, 6 runs (128 atoms): 133 to 356 s each on 16 vCPUs (AMD EPYC).", "levels of the glass in the DFT code, once with HSE06 and twice with dielectric-dependent PBE0, 6 runs (128 atoms): 205 to 365 s each on 16 vCPUs (AMD EPYC, Intel Xeon).", "melt and quench of the insulator on the channel with PET-MAD, 10 runs (303 atoms): 618 to 1,662 s each on 16 vCPUs (AMD EPYC, Intel Xeon).", "r²SCAN relaxation of the stack in the DFT code, 10 runs (399 atoms): 177 to 611 s each on 16 vCPUs (Intel Xeon)."]}